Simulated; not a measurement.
{"formula": "CoNi7", "space_group": "P-6m2", "property": "magnetic moments under pressure", "method": {"name": "r²SCAN, from cells of slightly less and more volume with the shape and atoms relaxed, at 0 K", "program": "dft", "known_error": "In our tests of r²SCAN on three strongly magnetic metals, the net moment's fall with pressure was within 12% of the measured one in two of them, but three times too small in YFe₂, and in 29 crystals whose d ln m/d ln V was 1 or more, another meta-GGA found no magnetic order in half, and typically differed by a factor of two in the rest."}, "notes": ["The remaining notes are on the crystal's structure and ground state.", "r²SCAN puts the magnetic metals Cr, Fe and Co too low in energy beside many of their compounds, so one that has been made can seem unstable, most of all where that element is among its competing phases.", "r²SCAN can give a metal moments that are too large, or that the real one lacks, and can choose the wrong order."], "caution": "The crystal's structure or ground state is in some doubt; see the notes after the results.", "structure": {"cell": {"a": 4.915, "c": 4.034}, "sites": [["Co", "1a", 0, 0, 0], ["Ni", "1d", "1/3", "2/3", 0.5], ["Ni", "3j", 0.4999, 0.5001, 0], ["Ni", "3k", 0.8335, 0.1665, 0.5]], "relaxed_in": "r²SCAN", "starting_structure": "a calculated one from the Alexandria database"}, "values": {"log_moment_slope_with_log_volume": 0.51, "hydrostatic_bulk_modulus_GPa": 221}, "ground_state": {"method": "r²SCAN", "program": "dft", "energy_above_hull_meV_per_atom": 46, "magnetic_order": "ferromagnetic"}, "notes_on_the_results": {"notes": ["With 2% less and more volume (steps of 0.02 in ln V), and the shape and atoms relaxed, in the same magnetic order, the pressure changes by +4.63 and −4.20 GPa, which is a bulk modulus of 221 GPa. Each 1% of volume changes a by 0.32% and c by 0.36%.", "The integral of the spin density's size, which is 1.06 μB per atom, changes by −1.04% when squeezed and by +1.01% when stretched, so d ln m/d ln V is 0.51. The net moment changes by −0.051 and +0.049 μB per formula unit.", "The remaining notes are on the crystal's structure and ground state.", "Another structure of this formula, one from Alexandria in space group Fm-3m, lies 35 meV per atom below the crystal."]}, "run_times": {"this_property": ["r²SCAN relaxation in a fixed cell, 7 runs (8 atoms, 1,200 k-points, spin-polarised): from 28 s (1 step) to 47 s (3 steps) on 16 vCPUs (AMD EPYC), summing to 4.2 min."]}}